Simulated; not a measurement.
{"formula": "Co2VGa", "space_group": "Fm-3m", "property": "relaxed structure and ground state", "method": {"name": "vdW-DF3-opt2", "program": "VASP 6.6.1", "in_general": "The crystal is relaxed with density functional theory in VASP, a plane-wave PAW code, using vdW-DF3-opt2, a nonlocal van der Waals functional, with spin. DFT starts from a learned potential's guess (PET-MAD or PET-OMat) where that lies near the starting structure, and from the starting structure too where the guess goes far. A few collinear magnetic orders are tried wherever a moment survives, and the relaxation keeps the starting symmetry unless such an order lowers it. All this is at 0 K, for perfectly ordered crystals, without zero-point energy, spin–orbit coupling or a Hubbard U. VASP gives the energies, forces and stresses, and our own optimiser moves the atoms and the cell, with the stress corrected for the finite cutoff.", "caveats": ["This functional's exchange is a GGA's, which makes a magnetic insulator's gap far too narrow, or closes it. In our test rev-vdW-DF2 gave NiCl₂ 1.0 eV, where HSE06 gave 4.2."]}, "notes": ["This functional's exchange is a GGA's, which makes a magnetic insulator's gap far too narrow, or closes it. In our test rev-vdW-DF2 gave NiCl₂ 1.0 eV, where HSE06 gave 4.2."], "values": {"volume_Å3_per_atom": 11.69, "density_g_per_cm3": 8.47, "formation_energy_eV_per_atom": -0.305, "band_gap_eV": 0.0, "magnetic_order": "ferromagnetic", "net_spin_moment_μB_per_formula_unit": 2.0, "largest_atomic_spin_moment_μB": 0.92}, "structure": {"cell": {"a": 5.719}, "sites": [["Co", "8c", 0.25, 0.25, 0.25], ["V", "4a", 0, 0, 0], ["Ga", "4b", 0.5, 0.5, 0.5]], "relaxed_in": "vdW-DF3-opt2", "starting_structure": "a measured one from the Crystallography Open Database", "before_relaxation": {"space_group": "Fm-3m", "cell": {"a": 5.782}, "sites": [["Co", "8c", 0.25, 0.25, 0.25], ["V", "4a", 0, 0, 0], ["Ga", "4b", 0.5, 0.5, 0.5]]}}, "measured": ["Measured at an unlisted temperature: a = 5.782 Å (Dopovidi Akademii Nauk Ukrains'koi RSR, page 1329, 1962; COD 1524871). The relaxed volume is 3.2% smaller."], "notes_on_the_results": {"notes": ["Relaxed Co₂VGa: space group Fm-3m, 4 atoms in the primitive cell, 11.69 Å³ per atom, 8.47 g/cm³", "Neighbours: Co has 4 V at 2.48 Å, 4 Ga at 2.48 Å and 6 Co at 2.86 Å. V has 8 Co at 2.48 Å and 6 Ga at 2.86 Å. Ga has 8 Co at 2.48 Å and 6 V at 2.86 Å.", "Formation energy: −0.305 eV per atom, from ferromagnetic hcp Co (space group P6_3/mmc), bcc V (space group Im-3m) and α-Ga (space group Cmce).", "Magnetism: ferromagnetic, with a net moment of 2.00 μB per formula unit (μ₀M = 0.498 T). The moments within atomic spheres, whose radii are about 0.4 of each atom's shortest bond and so grow with it, are Co 0.92, V 0.22 μB.", "This is the lowest state found from eight collinear starts. On the structure relaxed from parallel spins, rougher runs with fewer k-points give the states these energies in meV per Co, by the share of Co–Co pairs that are opposed: parallel, 0; 1/6 at 2.86 Å, +43; half at 2.86 Å, +66; 2/3 at 2.86 Å (0.7 μB on Co), +66. With each relaxed and with the full k-points, the best other state of short period lies 62 meV per Co higher. An order that turns over less often, as with two layers up and two down, or unevenly, as with one spin in four, lies closer to parallel spins, at +43 meV per Co in the rougher runs, but isn't counted as the best other state. The list leaves out further states, from +69 up.", "Band gap (vdW-DF3-opt2): none, so it is a metal. The density of states at the Fermi level, averaged over about 0.1 eV, is 0.43 per eV per atom. Its spin polarisation is 98%, in favour of the majority spin. It is on the verge of being a half-metal, and isn't counted as one: the minority spin has a gap of 0.19 eV, with the Fermi level within 0.05 eV of its upper edge."]}, "run_times": {"this_calculation": ["VASP, vdW-DF3-opt2 single point, 9 runs: from 28 s (4 atoms, 8×8×8 k-mesh, spin-polarised, light settings) to 2.1 min (8 atoms, 490 k-points, spin-polarised) on 16 vCPUs (AMD EPYC), summing to 11 min.", "VASP, vdW-DF3-opt2 single point (16 atoms, 128 k-points, spin-polarised, light settings): 3.3 min on 32 vCPUs (AMD EPYC).", "The learned potential PET-OMat, finite-difference Hessian to precondition DFT's relaxation, 7 runs: from 11 s (4 atoms) to 13 s (8 atoms) on 4 vCPUs (AMD EPYC), summing to 80 s.", "VASP, vdW-DF3-opt2 relaxation, 7 runs: from 56 s (4 atoms, 432 k-points, 3 steps) to 13 min (8 atoms, 216 k-points, spin-polarised, 10 steps) on 16 vCPUs, summing to 43 min.", "VASP, vdW-DF3-opt2 single point with band energies (4 atoms, 13×13×13 k-mesh, bands at 107 k-points, spin-polarised): 77 s on 16 vCPUs (AMD EPYC).", "Together these used 17 vCPU-hours."]}}